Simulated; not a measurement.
{"formula": "Mg5InAl2", "space_group": "I4/mcm", "property": "relaxed structure and formation energy", "method": {"name": "r²SCAN", "program": "dft", "known_error": "On alloys and other crystals with few anions or none in our tests, it missed measured formation enthalpies by 0.05 eV per atom and volumes by 1.5% on average. Its competing phases and elements may have used any of our builds. Put on one zero, their energies agreed within 0.13 meV per atom in nine of ten, but about one magnetic run in fifty ended in another state."}, "notes": ["A learned potential took the relaxation's first steps, and DFT finished it. No distortion of lower symmetry was looked for, except any that an order of spins or orbitals brings, so the crystal may be unstable against one.", "The hull is built from a list of measured and predicted phases of these elements, in the same method. Most of those were relaxed by a learned potential and then loosely by DFT, which in a few left the potential's cell as it was.", "The states at the Fermi level are averaged over about 0.1 eV.", "A label such as Mg1 counts that element's sites, in the structure's order.", "The formation energy is relative to hcp Mg, tetragonal In and fcc Al.", "Our list of phases has no other structure of this formula, so none was compared."], "values": {"formation_energy_eV_per_atom": 0.02, "energy_above_hull_meV_per_atom": 83, "cohesive_energy_eV_per_atom": 2.25, "band_gap_eV": 0.0, "states_at_fermi_level_per_eV_per_atom": 0.37, "unenhanced_sommerfeld_coefficient_mJ_per_K2_per_mol_of_atoms": 0.88, "density_g_per_cm3": 2.76, "volume_Å3_per_atom": 21.84, "magnetic_order": "none", "dimensions_of_bonding": 3, "is_polar": false, "nearest_neighbours_Å": {"Al–Al": 2.61, "Mg–Al": 2.84, "Mg–In": 3.01}, "neighbours": {"Mg1": "4 Al at 2.84 Å, 2 In at 3.36 Å and 8 Mg at 3.37 Å", "Mg2": "3 Al (2 at 2.92 and 1 at 2.94 Å), 2 In at 3.01 Å and 6 Mg at 3.22 to 3.57 Å", "In": "10 Mg (8 at 3.01 and 2 at 3.36 Å)", "Al": "1 Al at 2.61 Å and 8 Mg (2 at 2.84, 4 at 2.92 and 2 at 2.94 Å)"}, "lowest_mixture_of_other_formulas": [{"formula": "Mg3In", "space_group": "Pm-3m", "share_of_atoms": 0.5, "formation_energy_eV_per_atom": -0.111, "structure_is_from": "the Materials Project"}, {"formula": "Mg3Al2", "space_group": "P4_132", "share_of_atoms": 0.312, "formation_energy_eV_per_atom": -0.018, "structure_is_from": "OQMD"}, {"formula": "MgAl2", "space_group": "P6_3/mmc", "share_of_atoms": 0.188, "formation_energy_eV_per_atom": -0.012, "structure_is_from": "the Materials Project"}], "energy_above_that_mixture_meV_per_atom": 83}, "structure": {"cell": {"a": 7.209, "c": 13.446}, "sites": [["Mg", "4c", 0, 0, 0], ["Mg", "16l", 0.1629, 0.6629, 0.1502], ["In", "4a", 0, 0, 0.25], ["Al", "8h", 0.3718, 0.8718, 0]], "relaxed_in": "r²SCAN", "before_relaxation": {"source": "a calculated one from the Alexandria database", "space_group": "I4/mcm", "cell": {"a": 7.287, "c": 13.419}, "sites": [["Mg", "4c", 0, 0, 0], ["Mg", "16l", 0.1602, 0.6602, 0.1515], ["In", "4a", 0, 0, 0.25], ["Al", "8h", 0.371, 0.871, 0]]}}, "notes_on_the_results": {"notes": ["No moments survive from a start with parallel spins."]}, "run_times": {"relaxation_and_ground_state": ["The learned potential PET-MAD, first guess at the structure, which DFT may not use (16 atoms): 14 s on 4 vCPUs (Intel Xeon).", "r²SCAN single point, 4 runs (16 atoms): from 9 s (5×5×5 k-mesh, light settings) to 47 s (32 k-points, spin-polarised) on 4 vCPUs, summing to 96 s.", "r²SCAN relaxation, 2 runs (16 atoms): 4 s (5×5×5 k-mesh, 4 steps) and 12 s (245 k-points, 5 steps) on 16 vCPUs (AMD EPYC).", "r²SCAN single point with band energies (16 atoms, 147 k-points, bands at 70 k-points): 12 s on 16 vCPUs (Intel Xeon).", "Together these used 15 vCPU-minutes."]}}